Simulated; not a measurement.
{"formula": "Au5Zn8", "space_group": "I-43m", "property": "surface energy and work function", "of": {"face": "(2 1 1)", "terminations": ["AuZn, with half a plane of Zn at 1.02 Å and 2 Au at 1.20 Å beneath it as cut", "half a plane of Zn, with Au2Zn2 at 0.88 Å and 2 Zn at 1.39 Å beneath it as cut"]}, "method": {"name": "r²SCAN on a slab", "program": "dft"}, "notes": ["The cut isn't flat, but goes round some atoms.", "The slab's two sides differ, so its energy and stress are their means, and any pair of numbers is in the order of the terminations.", "The slab is bare and stoichiometric. A learned potential (PET-OMat) chose its cut and starting positions, from which r²SCAN relaxed it, with its middle held.", "The values leave out spin–orbit coupling."], "caution": "Some of these results are doubtful; see the notes after them.", "structure": {"cell": {"a": 9.304}, "sites": [["Au", "8c", 0.1894, 0.1894, 0.1894], ["Au", "12e", 0.3517, 0, 0], ["Zn", "8c", 0.3936, 0.3936, 0.3936], ["Zn", "24g", 0.1836, 0.1836, 0.4735]], "relaxed_in": "r²SCAN", "starting_structure": "a measured one from the Crystallography Open Database", "slab": {"atoms": 78, "thickness_A": 11.4, "surface_cell": {"a": 8.06, "b": 13.16, "gamma": 90.0}}}, "values": {"mean_surface_energy_J_per_m2": null, "work_function_eV": null}, "ground_state": {"method": "r²SCAN", "program": "dft", "energy_above_hull_meV_per_atom": 26, "magnetic_order": "none"}, "notes_on_the_results": {"notes": ["More than 3.5 Å below the face, neighbouring atoms move 2.2 Å against each other as the slab relaxes, so it may no longer be a piece of this crystal. So its figures are unreliable, and none is given as a value.", "The cut breaks 35.8 Au–Zn (2.61 to 3.29 Å), 11.3 Zn–Zn (2.74 to 2.86 Å) and 5.7 Au–Au (2.76 to 2.91 Å) bonds per nm², for the two new faces together."], "on_the_method": {"known_error": "None applies, since it gives no value."}}, "run_times": {"this_property": ["The learned potential PET-OMat, first guess at the structure, which DFT may not use (26 atoms): 12 s on 4 vCPUs (AMD EPYC).", "The learned potential PET-OMat, screening and relaxations of candidate slabs, 5 runs: from 2.3 min (at most 112 atoms, 1 face) to 9.1 min (at most 112 atoms, 5 faces) on 16 vCPUs, summing to 29 min.", "r²SCAN relaxation in a fixed cell, 8 runs (cell with vacuum): from 61 s (52 atoms, 25 k-points, 5 steps) to 4.0 min (78 atoms, 15 k-points, 10 steps) on 16 vCPUs (AMD EPYC), summing to 19 min.", "r²SCAN single point, 11 runs: from 72 s (52 atoms, 49 k-points, cell with vacuum) to 6.0 min (78 atoms, 36 k-points, cell with vacuum) on 16 vCPUs, summing to 34 min.", "Together these used 22 vCPU-hours.", "These runs were for 8 cuts of its faces together."]}}